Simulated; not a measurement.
{"formula": "Pa2PN5", "space_group": "C2/c", "property": "relaxed structure and formation energy", "method": {"name": "r²SCAN", "program": "dft", "known_error": "On compounds of Pa to Cm in our tests, with or without rVV10, it missed over 50 measured formation enthalpies by 0.07 to 0.08 eV per atom and 147 volumes by 2.2% on average. Its competing phases and elements may have used any of our builds. Put on one zero, their energies agreed within 0.13 meV per atom in nine of ten, but about one magnetic run in fifty ended in another state."}, "notes": ["A learned potential took the relaxation's first steps, and DFT finished it. No distortion of lower symmetry was looked for, except any that an order of spins or orbitals brings, so the crystal may be unstable against one.", "The values with spin–orbit coupling rest on a further run, with no atom moved. All the others leave it out. With Pa to Cm we haven't tested the coupling's effect on the formation energy against measurement, and it can differ much between functionals and between programs.", "The hull is built from a list of measured and predicted phases of these elements, in the same method. Most of those were relaxed by a learned potential and then loosely by DFT, which in a few left the potential's cell as it was.", "In our tests the cohesive energies of Th to Cm missed by up to 1 eV per atom.", "A label such as Pa1 counts that element's sites, in the structure's order.", "Our list of phases has no other structure of this formula, so none was compared.", "Few compounds of Pa have been made, so a missing competing phase is likelier than usual.", "Protactinium has no stable isotope, so this crystal is radioactive.", "The gap in r²SCAN is typically 20 to 30% too narrow, by our tests."], "values": {"formation_energy_eV_per_atom": -1.496, "energy_above_hull_meV_per_atom": 0, "cohesive_energy_eV_per_atom": 6.51, "band_gap_eV": 1.98, "gap_is_direct": true, "least_direct_gap_eV": 1.98, "density_g_per_cm3": 8.59, "volume_Å3_per_atom": 13.61, "magnetic_order": "none", "formation_energy_with_spin_orbit_eV_per_atom": -1.519, "band_gap_with_spin_orbit_eV": 1.89, "least_direct_gap_with_spin_orbit_eV": 1.89, "dimensions_of_bonding": 3, "is_polar": false, "nearest_neighbours_Å": {"P–N": 1.62, "Pa–N": 2.27}, "neighbours": {"Pa1": "8 N (7 at 2.30 to 2.65 and 1 at 3.19 Å)", "Pa2": "6 N at 2.27 to 2.33 Å [1 more N at 3.08 Å]", "P": "4 N (1 at 1.62, 1 at 1.64 and 2 at 1.65 Å)", "N1": "4 Pa (1 at 2.28, 2 at 2.30 and 1 at 2.45 Å)", "N2 and N5": "1 P at 1.62 to 1.65 Å and 2 Pa at 2.27 to 2.33 Å", "N3": "1 P at 1.65 Å and 3 Pa (1 at 2.28, 1 at 2.38 and 1 at 2.65 Å)", "N4": "1 P at 1.64 Å and 3 Pa (1 at 2.29, 1 at 2.33 and 1 at 3.19 Å)"}, "shortest_distances_of_other_pairs_Å": {"Pa–P": 3.14, "Pa–Pa": 3.48}, "lowest_mixture_of_other_formulas": [{"formula": "Pa7N12", "space_group": "R-3", "share_of_atoms": 0.662, "formation_energy_eV_per_atom": -1.9, "structure_is_by_analogy": true}, {"formula": "P3N5", "space_group": "C2/c", "share_of_atoms": 0.321, "formation_energy_eV_per_atom": -0.421, "structure_is_from": "the Materials Project"}, {"formula": "Pa4P3N4", "space_group": "Amm2", "share_of_atoms": 0.017, "formation_energy_eV_per_atom": -1.744, "structure_is_from": "Alexandria"}], "energy_above_that_mixture_meV_per_atom": -73}, "structure": {"cell": {"a": 14.313, "b": 6.791, "c": 10.534, "beta": 121.69}, "sites": [["Pa", "8f", 0.039, 0.2444, 0.4655], ["Pa", "8f", 0.1468, 0.383, 0.8345], ["P", "8f", 0.1801, 0.0848, 0.3106], ["N", "8f", 0.0151, 0.4084, 0.8931], ["N", "8f", 0.0897, 0.0057, 0.6453], ["N", "8f", 0.1186, 0.2855, 0.3182], ["N", "8f", 0.1945, 0.0689, 0.9395], ["N", "8f", 0.2017, 0.3654, 0.6681]], "relaxed_in": "r²SCAN", "before_relaxation": {"source": "a calculated one from the Alexandria database", "space_group": "C2/c", "cell": {"a": 14.398, "b": 6.829, "c": 10.572, "beta": 121.72}, "sites": [["Pa", "8f", 0.0389, 0.2449, 0.4664], ["Pa", "8f", 0.1468, 0.3853, 0.8355], ["P", "8f", 0.1804, 0.0844, 0.3096], ["N", "8f", 0.0144, 0.4092, 0.8924], ["N", "8f", 0.0901, 0.0037, 0.6429], ["N", "8f", 0.1189, 0.2842, 0.319], ["N", "8f", 0.1953, 0.0719, 0.9375], ["N", "8f", 0.2012, 0.3646, 0.6686]]}}, "notes_on_the_results": {"notes": ["Through its 8 N, Pa1 shares edges with 6 Pa and 2 P, and corners with 3 Pa and 2 P. Through its 6 N, Pa2 shares edges with 5 Pa, and corners with 3 Pa (Pa–N–Pa 111 to 138°) and 4 P. Through its 4 N, P shares edges with 2 Pa, and corners with 6 Pa.", "The formation energy is relative to tetragonal Pa, black P (measured enthalpies usually start from red P or else from white P, which lies higher) and N₂ molecules.", "The relaxed crystal is itself among the listed phases, one from Alexandria.", "No moments survive from a start with parallel spins.", "The band gap is direct, at Γ."]}, "run_times": {"relaxation_and_ground_state": ["The learned potential PET-MAD, first guess at the structure, which DFT may not use (32 atoms): 17 s on 4 vCPUs (AMD EPYC).", "r²SCAN single point, 2 runs (32 atoms): 11 s (100 k-points) and 26 s (30 k-points, spin-polarised) on 16 vCPUs.", "r²SCAN single point (32 atoms, 18 k-points): 26 s on 4 vCPUs (Intel Xeon).", "r²SCAN relaxation (32 atoms, 30 k-points, 7 steps): 13 s on 16 vCPUs (AMD EPYC).", "r²SCAN single point with band energies, 2 runs (32 atoms, 30 k-points): 22 s (bands at 28 k-points) and 29 s (bands at 65 k-points) on 16 vCPUs (Intel Xeon).", "r²SCAN+SOC single point with band energies (32 atoms, 18 k-points, bands at 12 k-points): 37 s on 16 vCPUs (Intel Xeon).", "Together these used 40 vCPU-minutes."]}}